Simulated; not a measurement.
{"subject": "Diffusion of one Bi adatom at an A step (with a square microfacet) of Cu(111)", "series": ["Adatoms at an A step (with a square microfacet) of Cu(111), in which the adatom changes", "Bi adatoms at an A step (with a square microfacet) of metals' close-packed faces, in which the substrate's metal changes"], "substrate": "The cell has Cu₈₀ and one adatom, in 10.07 × 10.38 Å at 90°, and is 23.7 Å high. It was cut from the fcc crystal (a = 3.561 Å in r²SCAN+rVV10), with close-packed rows along x, and its lowest 40 atoms are held. The slab is the vicinal (3 2 2) face, whose straight steps have no kinks and lie only four or five rows apart. The clean slab was relaxed in each semilocal method, also from one random shake, which found nothing lower by over 0.02 eV. No other reconstruction was tried, whatever the real face does.", "method": {"r²SCAN+rVV10": "Plane-wave PAW in the DFT code, with a cutoff of 450 eV (the middle of a smooth one), 3 × 3 k-points centred on Γ, Gaussian smearing of 0.15 eV extrapolated to zero, and a dipole correction. Sites and saddles were run without spin, unless a test of each found a lower magnetic state. Each site and saddle is converged to 0.03 eV/Å on DFT's own forces, and each saddle's DFT curvature along its path is negative or nearly zero, unless a doubt says otherwise. Forces had an SCF tolerance of 1e-6 eV an atom, which is looser than the default. Each energy had the default, and the program's search for lower electronic states.", "PBEsol": "Converged in the same way at its own lattice constant (+0.1%), with a cutoff of 420 eV. Its points began at r²SCAN+rVV10's, and it had no search of its own for other sites or paths.", "RPBE": "Converged in the same way at its own lattice constant (+3.2%), with a cutoff of 420 eV. Its points began at r²SCAN+rVV10's, and it had no search of its own for other sites or paths.", "search": "The learned potential PET-MAD-S v1.6.0, corrected to this case's 25 r²SCAN+rVV10 points, proposed the structures. From 18 unlike places it found 3 sites and traced 3 paths between sites, and 1 exchange with one surface atom, of which DFT followed the lowest if it came within about 0.6 eV of the hops. Every energy here is DFT's, but which sites a saddle joins, and the stability of each point in other directions, rest on that corrected potential.", "left_out": "The energies have no zero-point or thermal part, and no spin–orbit coupling. The cell is neutral, and the surface has no defects but those named."}, "known_errors": ["Against 5 measured barriers along steps, r²SCAN+rVV10's median error is 35% (0.27 eV), and against 10 measured Ehrlich–Schwoebel barriers it is 0.15 eV (120% of their mean size), with 0.68 eV the worst. PBEsol's are 39% and 136%, and RPBE's 30% and 98%. Always guessing the median measured value would err by 18% and 0.05 eV (44%), so both miss our marks. It was noticed afterwards that one measured descent probably counts from a trap at the step's brink. Counted so, r²SCAN+rVV10's median error falls to 0.10 eV (85%), which still misses. Real steps have kinks, at which descent can be easier. On flat faces, mostly of metals, r²SCAN+rVV10's barriers have a median error of 26% against 87 measurements, which misses our mark of 20%.", "Against 26 measured adsorption energies of metal atoms, nearly all on metals, r²SCAN+rVV10's median error is 26% (0.53 eV; always guessing the measured median gives 15%), and it binds too strongly in 21. That misses our mark of 10%.", "A harder search from other starts, begun on another potential, was made for 7 random cases of this sort (1 slower one had not ended, and may do worse). It changed none of 27 barriers by over 0.03 eV, and 1 more had a value in only one of the searches. Rearranged structures are only met by chance, and it met one over 0.1 eV below the usual search's lowest in none of those cases.", "In 4 random cases at steps, one more layer with a finer k-mesh and more vacuum changed barriers by a mean of 0.02 eV (4% of their mean size) and at most 0.05 eV, and adsorption energies by a mean of 0.01 eV (1% or less of their mean size) and at most 0.01 eV. It changed one case's Ehrlich–Schwoebel barriers by more, from +0.09 to -0.06 eV by a hop, and from -0.07 to -0.16 by exchange. Wider terraces weren't tried. "], "meanings": "An adsorption energy is from the clean slab and the free atom, and is negative where the atom binds. The terrace's hop runs along the step, between the first and second rows behind the edge's own. A barrier for descending counts from the lowest site at the brink, or from the terrace's if the brink has none. An Ehrlich–Schwoebel barrier is the descent's saddle less that of the terrace's hop. In an exchange the adatom takes the place of an atom of the edge, and pushes it out to the step's foot. Exchange on the terrace and along the foot isn't covered, though on some (100) faces it is the terrace's easier move.", "energies_eV": {"barrier for hopping on the terrace": {"r²SCAN+rVV10": 0.046, "PBEsol": 0.043, "RPBE": 0.041}, "barrier for hopping along the step's foot": {"r²SCAN+rVV10": 0.258, "PBEsol": 0.257, "RPBE": 0.241}, "barrier for descending by a hop": {"r²SCAN+rVV10": 0.623, "PBEsol": 0.627, "RPBE": 0.539}, "Ehrlich–Schwoebel barrier, by a hop": {"r²SCAN+rVV10": 0.504, "PBEsol": 0.505, "RPBE": 0.411}, "barrier for descending by exchange": {"r²SCAN+rVV10": 0.231, "PBEsol": 0.237, "RPBE": 0.173}, "Ehrlich–Schwoebel barrier, by exchange": {"r²SCAN+rVV10": 0.112, "PBEsol": 0.115, "RPBE": 0.045}, "energy at the step's foot, from the terrace": {"r²SCAN+rVV10": -0.861, "PBEsol": -0.866, "RPBE": -0.693}, "adsorption energy at the step's foot": {"r²SCAN+rVV10": -3.895, "PBEsol": -4.175, "RPBE": -3.073}}, "agreement_between_methods": ["The barrier for hopping along the step's foot spans 0.017 eV among these 3 methods, or 7% of their mean size.", "The adsorption energy at the step's foot spans 1.102 eV among these 3 methods, or 30% of their mean size.", "Of descent by a hop and descent by exchange, descent by exchange is lower in r²SCAN+rVV10, PBEsol and RPBE.", "They agree on the sign of each energy that more than one of them gives."], "rates_per_second": {"about": "At 25, 100, 250 and 400 °C, for crossing one copy of that saddle from the site that its barrier counts from, by transition-state theory with no tunnelling or recrossing. Every method takes r²SCAN+rVV10's prefactors, which treat the adatom alone, on a held slab, as a quantum harmonic oscillator. The prefactors haven't been checked against measurements, and an error of 0.1 eV in a barrier changes a rate 49-fold at 25 °C and 5.6-fold at 400 °C.", "hopping on the terrace": {"prefactor": "1.1e12, 1.1e12, 1.1e12, 1.1e12 (from vibrations of 1.3, 1.3 and 3.5 THz at the site, and 1.6 and 3.5 THz across the saddle)", "note": "The barrier is under 3 kT from 25 °C in r²SCAN+rVV10, PBEsol and RPBE. The motion is then no longer by separate hops, and the rate is only a scale.", "r²SCAN+rVV10": "1.8e11, 2.6e11, 3.9e11, 4.9e11", "PBEsol": "2.1e11, 2.9e11, 4.2e11, 5.2e11", "RPBE": "2.2e11, 3.1e11, 4.4e11, 5.4e11", "fastest_over_slowest": "1.2, 1.2, 1.1, 1.1"}, "hopping along the step's foot": {"prefactor": "1.6e12, 1.6e12, 1.6e12, 1.6e12 (from vibrations of 1.5, 2.3 and 3.0 THz at the site, and 2.1 and 3.1 THz across the saddle)", "r²SCAN+rVV10": "6.9e7, 5.2e8, 5.2e9, 1.9e10", "PBEsol": "7.2e7, 5.4e8, 5.3e9, 1.9e10", "RPBE": "1.3e8, 8.8e8, 7.6e9, 2.5e10", "fastest_over_slowest": "1.9, 1.7, 1.5, 1.3"}, "descending by a hop": {"prefactor": "9.1e11, 9.1e11, 9.1e11, 9.1e11 (from vibrations of 1.2, 1.6 and 3.5 THz at the site, and 2.0 and 3.6 THz across the saddle)", "r²SCAN+rVV10": "2.7e1, 3.5e3, 9.1e5, 2.0e7", "PBEsol": "2.3e1, 3.1e3, 8.3e5, 1.8e7", "RPBE": "7.1e2, 4.8e4, 5.9e6, 8.4e7", "fastest_over_slowest": "31, 15, 7, 4.6"}, "descending by exchange": {"prefactor": "1.1e12, 1.1e12, 1.1e12, 1.1e12 (assumed to be that for hopping on the terrace, so these rates may be tenfold off or more)", "note": "The barrier is under 3 kT from 400 °C in RPBE. The motion is then no longer by separate hops, and the rate is only a scale.", "r²SCAN+rVV10": "1.4e8, 8.3e8, 6.5e9, 2.0e10", "PBEsol": "1.1e8, 6.9e8, 5.7e9, 1.8e10", "RPBE": "1.3e9, 5.0e9, 2.4e10, 5.5e10", "fastest_over_slowest": "12, 7.3, 4.1, 3"}}, "sites_and_saddles_in_r²SCAN+rVV10": {"terrace site": {"nearest_neighbours_A": "3 Cu at 2.60", "distance_beyond_the_edge's_row_A": -3.56, "height_over_the_edge's_row_A": 2.18, "most_displaced_atom_of_the_slab": "Cu, by 0.09 Å", "adatom's_Bader_charge_e": 0.14, "adatom's_Hirshfeld_moment_muB": 0.0, "change_in_the_work_function_eV": -0.19, "atoms_around_the_adatom_A": "Bi 0.00 0.00 0.00; Cu 1.32 0.30 -2.22; Cu -1.32 0.30 -2.22; Cu 0.00 -1.91 -1.77; Cu 0.00 2.38 -2.56; Cu 2.50 -1.82 -1.74; Cu -2.51 -1.82 -1.74"}, "saddle on the terrace": {"energy_over_the_terrace_site_eV": 0.046, "nearest_neighbours_A": "1 Cu at 2.56, 1 Cu at 2.57, 1 Cu at 2.73", "distance_beyond_the_edge's_row_A": -3.01, "height_over_the_edge's_row_A": 2.19, "most_displaced_atom_of_the_slab": "Cu, by 0.12 Å", "adatom's_Bader_charge_e": 0.14, "adatom's_Hirshfeld_moment_muB": 0.0, "change_in_the_work_function_eV": -0.2, "adatom's_rough_share_of_the_motion_along_the_path": 0.86, "atoms_around_the_adatom_A": "Bi 0.00 0.00 0.00; Cu 1.00 -1.38 -1.92; Cu -0.36 0.88 -2.38; Cu -1.59 -1.27 -1.82; Cu 2.16 0.81 -2.25; Cu -0.32 -3.39 -1.53; Cu -2.85 0.83 -2.31; Cu 0.93 2.95 -2.73; Cu 3.47 -1.31 -1.89; Cu -0.32 -1.02 -4.04"}, "site at the brink": {"energy_over_the_terrace_site_eV": -0.073, "nearest_neighbours_A": "1 Cu at 2.57, 2 Cu at 2.62", "distance_beyond_the_edge's_row_A": -1.14, "height_over_the_edge's_row_A": 2.12, "most_displaced_atom_of_the_slab": "Cu, by 0.22 Å", "adatom's_Bader_charge_e": 0.1, "adatom's_Hirshfeld_moment_muB": 0.0, "change_in_the_work_function_eV": -0.13, "atoms_around_the_adatom_A": "Bi 0.00 0.00 0.00; Cu 0.01 -1.76 -1.87; Cu -1.29 0.57 -2.20; Cu 1.30 0.57 -2.20; Cu -2.49 -1.52 -1.79; Cu 2.50 -1.52 -1.79; Cu 0.01 2.65 -2.60"}, "saddle of the descent by a hop": {"energy_over_the_terrace_site_eV": 0.55, "nearest_neighbours_A": "2 Cu at 2.49", "distance_beyond_the_edge's_row_A": 0.98, "height_over_the_edge's_row_A": 1.83, "most_displaced_atom_of_the_slab": "Cu, by 0.10 Å", "adatom's_Bader_charge_e": 0.12, "adatom's_Hirshfeld_moment_muB": 0.0, "change_in_the_work_function_eV": -0.08, "adatom's_rough_share_of_the_motion_along_the_path": 0.95, "atoms_around_the_adatom_A": "Bi 0.00 0.00 0.00; Cu -1.35 0.57 -2.01; Cu 1.35 0.57 -2.01; Cu 0.00 2.65 -2.28; Cu -1.26 -1.36 -3.55; Cu 1.26 -1.36 -3.55; Cu 0.00 0.79 -4.07"}, "saddle of the descent by exchange": {"energy_over_the_terrace_site_eV": 0.158, "nearest_neighbours_A": "1 Cu at 2.54, 1 Cu at 2.62, 1 Cu at 2.68, 1 Cu at 2.86", "distance_beyond_the_edge's_row_A": -0.56, "height_over_the_edge's_row_A": 1.74, "most_displaced_atom_of_the_slab": "Cu, by 1.22 Å, with its neighbours 1 Cu at 2.25, 1 Cu at 2.38, 1 Bi at 2.54, 1 Cu at 2.59, 1 Cu at 2.67 Å", "adatom's_Bader_charge_e": 0.06, "adatom's_Hirshfeld_moment_muB": 0.0, "change_in_the_work_function_eV": -0.11, "adatom's_rough_share_of_the_motion_along_the_path": 0.21, "atoms_around_the_adatom_A": "Bi 0.00 0.00 0.00; Cu -0.63 -1.98 -1.46; Cu 1.16 1.27 -1.97; Cu -1.40 1.24 -1.92; Cu 2.26 -0.88 -1.51; Cu -2.71 -0.82 -1.50; Cu 1.10 -0.71 -3.63; Cu -1.35 -0.71 -3.60; Cu -0.12 3.33 -2.37"}, "site at the step's foot": {"energy_over_the_terrace_site_eV": -0.861, "nearest_neighbours_A": "1 Cu at 2.68, 2 Cu at 2.70, 2 Cu at 2.74", "distance_beyond_the_edge's_row_A": 2.38, "height_over_the_edge's_row_A": 0.31, "most_displaced_atom_of_the_slab": "Cu, by 0.06 Å", "adatom's_Bader_charge_e": 0.11, "adatom's_Hirshfeld_moment_muB": 0.0, "change_in_the_work_function_eV": -0.1, "atoms_around_the_adatom_A": "Bi 0.00 0.00 0.00; Cu 0.00 -1.83 -1.95; Cu -1.28 2.26 -0.74; Cu 1.28 2.26 -0.74; Cu -1.31 0.33 -2.38; Cu 1.31 0.33 -2.38; Cu -2.52 -1.80 -1.95; Cu 2.52 -1.80 -1.95; Cu 0.00 2.47 -2.85"}, "saddle along the step's foot": {"energy_over_the_terrace_site_eV": -0.603, "nearest_neighbours_A": "1 Cu at 2.60, 1 Cu at 2.65, 2 Cu at 2.76", "distance_beyond_the_edge's_row_A": 2.66, "height_over_the_edge's_row_A": 0.27, "most_displaced_atom_of_the_slab": "Cu, by 0.17 Å", "adatom's_Bader_charge_e": 0.12, "adatom's_Hirshfeld_moment_muB": 0.0, "change_in_the_work_function_eV": -0.11, "adatom's_rough_share_of_the_motion_along_the_path": 0.91, "atoms_around_the_adatom_A": "Bi 0.00 0.00 0.00; Cu 0.00 0.65 -2.52; Cu 0.00 2.54 -0.76; Cu -1.27 -1.51 -1.93; Cu 1.27 -1.52 -1.93; Cu 2.52 0.61 -2.33; Cu -2.52 0.61 -2.33; Cu 2.50 2.51 -0.75; Cu -2.51 2.52 -0.75; Cu 0.00 -3.64 -1.55; Cu 1.26 2.77 -2.86; Cu -1.27 2.77 -2.86"}}, "clean_surface": {"work_function_eV": {"r²SCAN+rVV10": 4.75, "PBEsol": 4.77, "RPBE": 4.43}}, "free_atom": {"moment_muB": {"r²SCAN+rVV10": 3.0, "PBEsol": 3.0, "RPBE": 3.0}}, "run_times": ["r²SCAN+rVV10 relaxation of a bulk metal in the DFT code (1 atoms): 8 s on 8 vCPUs (AMD EPYC).", "r²SCAN+rVV10 relaxation of a clean slab (80 atoms): 405 s on 16 vCPUs (AMD EPYC).", "search for sites and paths on the learned potential PET-MAD-S v1.6.0 (81 atoms): 251 s on 8 vCPUs (AMD EPYC).", "r²SCAN+rVV10 single points that steer the search in the DFT code, 4 runs (81 atoms): 16 to 17 s each on one H100.", "search for sites and paths on the learned potential PET-MAD-S v1.6.0, corrected to the DFT points so far, 3 runs (81 atoms): 212 to 493 s each on 8 vCPUs (AMD EPYC, Intel Xeon).", "r²SCAN+rVV10 points that settle a minimum, and its search for lower states, in the DFT code, 3 runs (81 atoms): 40 to 57 s each on one H100.", "r²SCAN+rVV10 points that settle a saddle, and its search for lower states, in the DFT code, 4 runs (81 atoms): 43 to 70 s each on one H100.", "r²SCAN+rVV10 single point of a clean slab, with the search for lower states, in the DFT code (80 atoms): 380 s on 16 vCPUs (AMD EPYC).", "r²SCAN+rVV10 states of a free atom in the DFT code (1 atoms): 44 s on 8 vCPUs (AMD EPYC).", "r²SCAN+rVV10 single points for the adatom's vibrations in the DFT code, 6 runs (81 atoms): 21 to 25 s each on one H100.", "PBEsol relaxation of a bulk metal in the DFT code (1 atoms): 7 s on 8 vCPUs (AMD EPYC).", "PBEsol relaxation of a clean slab, 2 runs (80 atoms): 28 to 211 s each on 16 vCPUs (AMD EPYC).", "PBEsol single point of a clean slab, with the search for lower states, in the DFT code (80 atoms): 246 s on 16 vCPUs (AMD EPYC).", "PBEsol states of a free atom in the DFT code (1 atoms): 13 s on 8 vCPUs (AMD EPYC).", "PBEsol points that settle a minimum, and its search for lower states, in the DFT code, 3 runs (81 atoms): 31 to 34 s each on one H100.", "PBEsol points that settle a saddle, and its search for lower states, in the DFT code, 4 runs (81 atoms): 30 to 36 s each on one H100.", "RPBE relaxation of a bulk metal in the DFT code (1 atoms): 6 s on 8 vCPUs (AMD EPYC).", "RPBE relaxation of a clean slab, 2 runs (80 atoms): 34 to 251 s each on 16 vCPUs (AMD EPYC).", "RPBE single point of a clean slab, with the search for lower states, in the DFT code (80 atoms): 239 s on 16 vCPUs (AMD EPYC).", "RPBE states of a free atom in the DFT code (1 atoms): 14 s on 8 vCPUs (AMD EPYC).", "RPBE points that settle a minimum, and its search for lower states, in the DFT code, 3 runs (81 atoms): 28 to 33 s each on one H100.", "RPBE points that settle a saddle, and its search for lower states, in the DFT code, 4 runs (81 atoms): 32 to 40 s each on one H100."]}